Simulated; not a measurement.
{"formula": "Ba2CaWO6", "space_group": "I4/m", "property": "point defect", "of": {"defect": "Li on Ca's site"}, "method": {"name": "HSE06 supercell at one k-point, with the atoms held where r²SCAN left them after a search in PBEsol, and corrected for its size", "program": "VASP 6.6.1, with our DFT code for the band gap and the permittivities, and pydefect 0.10.1 for the correction", "known_error": "Only two deep acceptors' levels were checked, which were 0.06 and 0.13 eV deeper than measured; it binds localised holes less deeply than our study in r²SCAN, by up to 2 eV in the widest gaps."}, "notes": ["Charges from +1 to −1 were calculated, in a supercell of 60 atoms whose images lie 10.3 Å apart. There, at one mean-value k-point, away from Γ, VASP relaxed nine defect structures with PBEsol, and then, with r²SCAN, the best at each charge that the defect held. A relaxation stops, often at its first step in the second functional, once it is predicted to gain under 4 meV more in the first or 8 meV in the second, and that gain is counted. One that runs out of steps may have up to 50 meV left. The size correction (after Kumagai and Oba) uses a static permittivity of 24 to 27 by axis.", "This Li has no valence electron left to give once the defect's charge is −1, so at +1 the further holes are on the host's atoms. Only the nearest neighbours are listed, so longer bonds may be left out.", "In such a compound of W, HSE06's gap may be too wide as well as too narrow, and the levels' depths err with it.", "The remaining notes are on the crystal's structure and ground state.", "In a wide-gap oxide of Ti, V, Nb, Ta, Mo or W, the gap in r²SCAN is typically 0 to 15% below the measured edge of absorption, by our tests."], "structure": {"cell": {"a": 5.928, "c": 8.44}, "sites": [["Ba", "4d", 0, 0.5, 0.25], ["Ca", "2a", 0, 0, 0], ["W", "2b", 0, 0, 0.5], ["O", "4e", 0, 0, 0.2716], ["O", "8h", 0.2442, 0.2998, 0]], "relaxed_in": "r²SCAN", "starting_structure": "a measured one from the Crystallography Open Database"}, "values": {"host_band_gap_eV": 4.33, "stable_charges": [1, -1], "transition_levels": [{"charges": "+1/-1", "above_valence_band_eV": 1.0, "below_conduction_band_eV": 3.33}]}, "ground_state": {"method": "r²SCAN", "program": "our DFT code", "energy_above_hull_meV_per_atom": 0, "magnetic_order": "none"}, "notes_on_the_results": {"notes": ["VASP then ran HSE06 on three of the defect's structures and on the perfect cell, with the atoms held. Those are the states that were stable in r²SCAN or might become so, and the hybrid hasn't tested any other charge. The valence-band top is the perfect cell's highest level, moved by r²SCAN's step from its k-point to the true top, and the gap of 4.3 eV is HSE06's by our DFT code. These values leave out spin–orbit coupling, which narrows the ground state's gap by 0.02 eV.", "As the Fermi level rises through the gap, the defect's charge goes from +1 to −1. (+1/−1) lies 1.00 eV above the valence-band top and 3.33 eV below the conduction-band bottom. It takes more than one electron at once (negative U), and there the charge 0 lies 0.20 eV higher.", "Counting from the valence-band top, the study from r²SCAN's energies, in the same gap, has (+1/0) at 0.79 eV; (0/−1) at 0.91 eV. That study's energy at a charge of 0 isn't plain r²SCAN's, whose self-interaction tends to spread a carrier. The trapped hole's energy is taken from its orbital, as calculated in the same structure without that carrier.", "At a charge of −1, it has 6 O at 2.21 to 2.32 Å, where Ca had 6 O at 2.29 Å. At a charge of +1, it has 5 O at 2.00 to 2.37 Å, where Ca had 6 O at 2.29 Å (of which 1 O is now 2.93 Å away), and lies 0.3 Å off the site, and one O atom has moved 0.8 Å off its site, and two O have formed a bond of 1.52 Å.", "With self-interaction taken out, the study in r²SCAN traps a hole 0.91 eV from the valence-band top, at a charge of 0. Methods can differ by half an eV or more on such a carrier, even on one structure."]}, "run_times": {"this_property": ["Our DFT code, HSE06 single point with band energies (10 atoms, 4×4×4 k-mesh, bands at 1 k-point): 28 s on 16 vCPUs (AMD EPYC).", "Our DFT code, r²SCAN single point with band energies (10 atoms, 5×5×5 k-mesh, bands at 4 k-points): 5 s on 4 vCPUs (AMD EPYC).", "Our DFT code, r²SCAN DFPT Γ-point phonons, permittivity and Born charges with their ground state (10 atoms, 4×4×4 k-mesh, further k-points of its own for the field's response): 15 s on 16 vCPUs (AMD EPYC).", "pydefect, finite-size charge corrections, 13 runs: 2 s each on 4 vCPUs (AMD EPYC), summing to 26 s.", "Its runs, timed or not, include those on the perfect crystal, and the semilocal search for the defect's structures."]}}